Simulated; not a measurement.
{"formula": "BaSr2GaO4F", "space_group": "I4/mcm", "property": "point defect", "of": {"defect": "Sr vacancy"}, "method": {"name": "HSE06 supercell at one k-point, with the atoms held where r²SCAN left them after a search in PBEsol, and corrected for its size", "program": "VASP 6.6.1, with our DFT code for the band gap and the permittivities, and pydefect 0.10.1 for the correction", "known_error": "This sort of defect wasn't checked systematically, but donors' levels deeper than 0.1 eV were 0.3 eV from measured ones on average, and anion vacancies' 0.5 eV; it binds localised holes less deeply than our study in r²SCAN, by up to 2 eV in the widest gaps."}, "notes": ["Charges from +4 to −2 were calculated, in a supercell of 72 atoms whose images lie 9.8 Å apart. There, at one mean-value k-point, away from Γ, VASP relaxed 41 defect structures with PBEsol, and then, with r²SCAN, the best at each charge that the defect held. A relaxation stops, often at its first step in the second functional, once it is predicted to gain under 4 meV more in the first or 8 meV in the second, and that gain is counted. One that runs out of steps may have up to 50 meV left. The size correction (after Kumagai and Oba) uses a static permittivity of 13.5 to 14.7 by axis.", "Only the nearest neighbours are listed, so longer bonds may be left out.", "The remaining notes are on the crystal's structure and ground state.", "The gap in r²SCAN is typically 20 to 30% too narrow, by our tests."], "caution": "Some of these results are doubtful; see the notes after them.", "structure": {"cell": {"a": 6.904, "c": 11.427}, "sites": [["Ba", "4a", 0, 0, 0.25], ["Sr", "8h", 0.1676, 0.6676, 0], ["Ga", "4b", 0, 0.5, 0.25], ["O", "16l", 0.1432, 0.6432, 0.3577], ["F", "4c", 0, 0, 0]], "relaxed_in": "r²SCAN", "starting_structure": "a calculated one from the Materials Cloud three-dimensional crystals database, as copied in the data set Massive Atomic Diversity"}, "values": {"host_band_gap_eV": 5.73, "stable_charges": null, "transition_levels": [{"charges": "+3/+1", "above_valence_band_eV": null, "below_conduction_band_eV": null}, {"charges": "+1/-1", "above_valence_band_eV": null, "below_conduction_band_eV": null}, {"charges": "-1/-2", "above_valence_band_eV": 1.11, "below_conduction_band_eV": 4.62}]}, "ground_state": {"method": "r²SCAN", "program": "our DFT code", "energy_above_hull_meV_per_atom": 0, "magnetic_order": "none"}, "notes_on_the_results": {"notes": ["VASP then ran HSE06 on four of the defect's structures and on the perfect cell, with the atoms held. Those are the states that were stable in r²SCAN or might become so, and the hybrid hasn't tested any other charge. The valence-band top is the perfect cell's highest level, moved by r²SCAN's step from its k-point to the true top, and the gap of 5.7 eV is HSE06's by our DFT code.", "As the Fermi level rises through the gap, the defect's charge seems to go from +3 to +1, then −1, then −2. (+3/+1) isn't settled: at a charge of +2, a further electron may well be held like the one before it, but this method can't show by how much. Whatever that state's energy, the charges +3 and +1 cross 0.09 eV above the valence-band top and 5.64 eV below the conduction-band bottom. The charge of +1 may not be stable at all, since the state at a charge of +2 may lie lower. (+1/−1) isn't settled: at a charge of 0, a further hole may well be held like the one before it, but this method can't show by how much. Whatever that state's energy, the charges +1 and −1 cross 0.52 eV above the valence-band top and 5.21 eV below the conduction-band bottom, so the acceptor level is at least that deep. The charge of +1 may not be stable at all, since the state at a charge of 0 may lie lower. (−1/−2) lies 1.11 eV above the valence-band top and 4.62 eV below the conduction-band bottom.", "Counting from the valence-band top, the study from r²SCAN's energies, in the same gap, has (+1/0) not settled; (0/−1) not settled; (−1/−2) at 1.61 eV. That study's energy at a charge of −1 isn't plain r²SCAN's, whose self-interaction tends to spread a carrier. The trapped hole's energy is taken from its orbital, as calculated in the same structure without that carrier. Not all of that study's levels are settled.", "At a charge of −2, its 6 nearest O (at first 2.46 to 2.70 Å away) move about 0.15 Å outwards, and its 2 nearest F (at first 2.57 Å away) move about 0.1 Å outwards. At a charge of −1, with one unpaired electron and 93% of the atoms' spin on two O, its 6 nearest O (at first 2.46 to 2.70 Å away) move about 0.2 Å outwards, and its 2 nearest F (at first 2.57 Å away) move about 0.1 Å outwards. At a charge of +1, with one unpaired electron and 63% of the atoms' spin on one O, one O atom nearby moves 3.5 Å, into the empty site, and then has 1 O at 1.38 Å. At a charge of +3, with one unpaired electron and 67% of the atoms' spin on one O, one O atom nearby moves 3.2 Å, into the empty site, and then has 1 O at 1.36 Å, and 4 atoms have between them formed 2 O–O bonds of 1.36 to 1.56 Å.", "At a charge of +3, HSE06 leaves a force of 1.3 eV/Å, net of any in the perfect cell, on an atom, so that state might gain up to some tenths of an eV by relaxing. With self-interaction taken out, the study in r²SCAN traps a hole 1.61 eV from the valence-band top, at a charge of −1. Methods can differ by half an eV or more on such a carrier, even on one structure.", "At a charge of +3 at least one starting structure didn't settle, or rearranged the whole cell, and is left out. At a charge of 0 or above, the vacancy's holes can bond the anions around it in many ways. So further starting structures brought those anions together, or moved one towards the empty site. The most promising new structures, if any, were also relaxed in r²SCAN, and count where it finds them clearly lower. A still lower one isn't ruled out.", "HSE06 often makes so wide a gap too narrow, by a few tenths of an eV or, in the widest, by over 2 eV, so levels may lie further from one edge or both than is given, and one just inside the true gap may be missed."]}, "run_times": {"this_property": ["Our DFT code, r²SCAN single point (18 atoms, 32 k-points): 5 s on 4 vCPUs (Intel Xeon 6975P-C).", "Our DFT code, HSE06 single point with band energies (18 atoms, 3×3×3 k-mesh, bands at 1 k-point): 40 s on 16 vCPUs (AMD EPYC).", "Our DFT code, r²SCAN single point with band energies (18 atoms, 75 k-points, bands at 4 k-points): 12 s on 4 vCPUs (AMD EPYC).", "Our DFT code, r²SCAN DFPT Γ-point phonons, permittivity and Born charges with their ground state (18 atoms, 32 k-points, further k-points of its own for the field's response): 28 s on 16 vCPUs (AMD EPYC).", "pydefect, finite-size charge corrections, 48 runs: 2 to 4 s each on 4 vCPUs, summing to 2.0 min.", "Its runs, timed or not, include those on the perfect crystal, and the semilocal search for the defect's structures."]}}